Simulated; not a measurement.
{"formula": "RbAs4O6I", "space_group": "P6/mmm", "property": "relaxed structure and formation energy", "method": {"name": "r²SCAN+rVV10", "program": "dft", "known_error": "On layered crystals in our tests, it missed measured formation enthalpies by 0.08 eV per atom and volumes by 1.9% on average. Its competing phases and elements may have used any of our builds. Put on one zero, their energies agreed within 0.13 meV per atom in nine of ten, but about one magnetic run in fifty ended in another state."}, "notes": ["A learned potential took the relaxation's first steps, and DFT finished it. No distortion of lower symmetry was looked for, except any that an order of spins or orbitals brings, so the crystal may be unstable against one.", "The values with spin–orbit coupling rest on a further run, with no atom moved. All the others leave it out.", "The hull is built from a list of measured and predicted phases of these elements, in the same method. Most of those were relaxed by a learned potential and then loosely by DFT, which in a few left the potential's cell as it was.", "Our list of phases has no other structure of this formula, so none was compared.", "The gap in r²SCAN+rVV10 is typically 20 to 30% too narrow, by our tests."], "values": {"formation_energy_eV_per_atom": -1.415, "energy_above_hull_meV_per_atom": 0, "cohesive_energy_eV_per_atom": 4.05, "band_gap_eV": 3.0, "gap_is_direct": false, "least_direct_gap_eV": 3.55, "density_g_per_cm3": 4.54, "volume_Å3_per_atom": 18.55, "magnetic_order": "none", "formation_energy_with_spin_orbit_eV_per_atom": -1.411, "band_gap_with_spin_orbit_eV": 2.95, "least_direct_gap_with_spin_orbit_eV": 3.49, "dimensions_of_bonding": 2, "is_polar": false, "nearest_neighbours_Å": {"As–O": 1.81, "Rb–O": 3.13, "As–I": 3.62}, "neighbours": {"Rb": "12 O at 3.13 Å", "As": "3 O at 1.81 Å [AsO₃ trigonal pyramid]", "O": "2 As at 1.81 Å (115° apart) and 2 Rb at 3.13 Å", "I": "12 As at 3.62 Å"}, "lowest_mixture_of_other_formulas": [{"formula": "As2O3", "space_group": "P2_1/c", "share_of_atoms": 0.833, "formation_energy_eV_per_atom": -1.299, "structure_is_from": "the Materials Project"}, {"formula": "RbI", "space_group": "Fm-3m", "share_of_atoms": 0.167, "formation_energy_eV_per_atom": -1.71, "structure_is_from": "the Materials Project"}], "energy_above_that_mixture_meV_per_atom": -47}, "structure": {"cell": {"a": 5.289, "c": 9.19}, "sites": [["Rb", "1a", 0, 0, 0], ["As", "4h", "1/3", "2/3", 0.2884], ["O", "6i", 0.5, 0, 0.1826], ["I", "1b", 0, 0, 0.5]], "relaxed_in": "r²SCAN+rVV10", "before_relaxation": {"source": "a calculated one, made by putting other elements into a structure from the Materials Project or the Crystallography Open Database and relaxing it with the learned potential PET-OMat", "space_group": "P6/mmm", "cell": {"a": 5.378, "c": 9.833}, "sites": [["Rb", "1a", 0, 0, 0], ["As", "4h", "1/3", "2/3", 0.2925], ["O", "6i", 0.5, 0, 0.1913], ["I", "1b", 0, 0, 0.5]]}}, "notes_on_the_results": {"notes": ["Through its 3 O, As shares corners with 3 As (As–O–As 115°). That count leaves out Rb and I.", "The strongest bonds, judged by their lengths, form layers and single I atoms, and the shortest contact between those is As–I at 3.62 Å.", "The formation energy is relative to bcc Rb, grey As, O₂ molecules and solid I₂.", "The relaxed crystal is itself among the listed phases, one from Alexandria.", "No moments survive from a start with parallel spins.", "The band gap is indirect, from L to Γ. The least direct gap lies at Γ."]}, "run_times": {"relaxation_and_ground_state": ["r²SCAN+rVV10 single point, 2 runs (12 atoms): 7 s (48 k-points) and 13 s (75 k-points, spin-polarised) on 4 vCPUs (Intel Xeon).", "r²SCAN+rVV10 relaxation (12 atoms, 75 k-points, 7 steps): 22 s on 4 vCPUs (Intel Xeon).", "r²SCAN+rVV10 relaxation (12 atoms, 196 k-points, 2 steps): 6 s on 16 vCPUs (Intel Xeon).", "r²SCAN+rVV10 single point with band energies, 3 runs (12 atoms, 75 k-points): from 10 s (bands at 9 k-points) to 19 s (bands at 49 k-points) on 4 vCPUs (Intel Xeon), summing to 41 s.", "r²SCAN+rVV10+SOC single point with band energies (12 atoms, 48 k-points, bands at 10 k-points): 23 s on 16 vCPUs (Intel Xeon).", "Together these used 13 vCPU-minutes."]}}